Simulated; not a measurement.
{"formula": "Cs4Bi2MnCl12", "space_group": "R-3m", "property": "Bader charges", "method": {"name": "r²SCAN+U+rVV10 (U = 1.7 eV on Mn), with Bader's analysis of the density", "program": "our DFT code", "known_error": "In our tests on over 100 crystals, our DFT code's and VASP's mean charges of an element differed by 0.01 e in the median, and by about 0.3 e at most, in perchlorates, where our DFT code's match a calculation with all the electrons."}, "notes": ["Sites are numbered by element in the order of the structure's list, and are given only where an element's atoms differ by 0.05 e or more.", "A Bader charge is not an oxidation state: in a salt it's usually smaller, and in an alloy it also counts how the atoms share the space.", "Our own script averages the atoms' charges, and gives any maximum of the density on a bond between two like atoms of a non-metal or metalloid to those atoms.", "The values leave out spin–orbit coupling.", "The remaining notes are on the crystal's structure and ground state.", "In our tests on five chlorides and bromides, the gap in r²SCAN with a U was up to 1.5 eV too narrow.", "With spin–orbit coupling a gap in r²SCAN+U+rVV10 is usually too narrow, so it needn't be nearer the real one than the gap without.", "r²SCAN+U+rVV10 can choose the wrong magnetic order, or give one to a crystal that really has none."], "caution": "The crystal's structure or ground state is in some doubt; see the notes after the results.", "values": {"mean_charges_e": {"Cs": 0.88, "Bi": 1.71, "Mn": 1.47, "Cl": -0.7}, "charges_of_unlike_sites_e": {"Cl1": -0.76, "Cl2": -0.65}, "mean_basin_volumes_Å3": {"Cs": 38.0, "Bi": 20.0, "Mn": 10.9, "Cl": 32.3}}, "structure": {"cell": {"a": 7.474, "c": 36.689}, "sites": [["Cs", "6c", 0, 0, 0.1257], ["Cs", "6c", 0, 0, 0.3763], ["Bi", "6c", 0, 0, 0.2467], ["Mn", "3a", 0, 0, 0], ["Cl", "18h", 0.1586, 0.8414, 0.9605], ["Cl", "18h", 0.1664, 0.8336, 0.208]], "relaxed_in": "r²SCAN+U+rVV10 (U = 1.7 eV on Mn)", "starting_structure": "a calculated one from the Open Quantum Materials Database"}, "ground_state": {"method": "r²SCAN+U+rVV10", "program": "our DFT code", "energy_above_hull_meV_per_atom": 0, "magnetic_order": "antiferromagnetic", "kind_of_order_is_decided_in_this_method": false}, "notes_on_the_results": {"notes": ["The remaining notes are on the crystal's structure and ground state.", "The magnetic order is undecided, since the lowest states are too close to rank with confidence. The spins lie 7.5 Å or more apart and hardly couple, so they would be paramagnetic at all but the lowest temperatures.", "The gap depends on the order: in r²SCAN+U+rVV10 and on the same k-points, another state, with a net moment of 5.0 μB per formula unit, has a gap that is 0.14 eV narrower.", "The ground state's band edges weren't searched for again with spin–orbit coupling, so its gap with that may be too wide."]}, "run_times": {"this_property": ["Our DFT code, r²SCAN+U+rVV10 single point with Bader charges (38 atoms, 64 k-points, spin-polarised): 2.2 min on 16 vCPUs (AMD EPYC)."]}}